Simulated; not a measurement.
{"formula": "Ca2GeO4", "space_group": "Pnma", "property": "lattice thermal conductivity", "of": {"temperature_K": 300}, "method": {"name": "the phonons' Boltzmann equation with three-phonon, four-phonon and isotope scattering, and wave-like tunnelling between branches, on forces from r²SCAN", "program": "The DFT code, phono3py 4.13 and FourPhonon 1.3, with our own scripts for the force constants", "known_error": "In our test of r²SCAN near 300 K on 44 crystals that are bonded in three dimensions, it lay typically 13% above single crystals' measured values and 50% above polycrystals', and one in ten was off by a factor of 2."}, "notes": ["The conductivity is a mean over directions, for the perfect lattice as it is at 0 K, whether or not that survives to this temperature.", "The force constants were fitted to the forces in 50 randomly displaced supercells, with Born charges found by perturbation theory with r²SCAN.", "The strongest bonds set the cubic forces' share, which says little of a loosely held atom.", "The carriers' medians are weighted by the heat that each mode carries, and that of the free path needn't be the product of the other two. These medians follow whichever modes still carry the heat, so more scattering can raise them.", "Branches are counted from the lowest at each wavevector.", "The phonons' mesh has 189 wavevectors, and a listed mode's share of the heat is that of all its equivalent wavevectors together. The modes nearest Γ also stand for the longer waves that the mesh misses, so their shares, and those of the lowest frequencies, depend on the mesh.", "Tunnelling between branches is in the conductivity, and is left out of the shares of the heat and of the medians. Tunnelling isn't calculated again for any figure in grains, with one isotope or without four-phonon scattering.", "The grains' walls are taken to scatter every phonon.", "Wavevectors q are in the reciprocal axes of the conventional cell.", "The remaining notes are on the crystal's structure and ground state.", "The gap in r²SCAN is typically 20 to 30% too narrow, by our tests."], "caution": "The crystal's structure or ground state is in some doubt; see the notes after the results.", "values": {"conductivity_W_per_m_K": 7.0, "conductivity_by_axis_W_per_m_K": {"a": 5.1, "b": 8.0, "c": 8.1}, "isotopically_pure_conductivity_W_per_m_K": 7.2, "conductivity_in_100_nm_grains_W_per_m_K": 4.5, "lattice_thermal_diffusivity_mm2_per_s": 3.2, "isochoric_heat_capacity_MJ_per_m3_K": 2.21, "heat_carriers": {"median_free_path_nm": 48, "median_speed_km_per_s": 3.3, "median_lifetime_ps": 12, "percent_of_heat_capacity_that_carries_half_the_heat": 0.81}, "frequency_below_which_heat_is_carried_cm-1": {"50%": 66, "90%": 148}, "percent_of_heat_by_frequency_cm-1": {"0 to 25": 3, "25 to 50": 28, "50 to 75": 29, "75 to 100": 16, "100 to 125": 10, "125 to 150": 5, "150 to 175": 3, "175 to 200": 2, "200 to 225": 1, "over 225": 4}, "percent_of_heat_by_branch": {"1": 25, "2": 23, "3": 17, "4": 6, "5": 5, "6": 2, "7 to 84": 20}, "modes_that_carry_the_most_heat": [{"branch": 3, "at": "q = (0, 0, 1/9)", "equivalent_wavevectors": 2, "frequency_cm-1": 51, "speed_km_per_s": 7.1, "lifetime_ps": 40, "percent_of_heat": 5.0}, {"branch": 2, "at": "q = (0, 1/7, 1/9)", "equivalent_wavevectors": 4, "frequency_cm-1": 37, "speed_km_per_s": 3.7, "lifetime_ps": 65, "percent_of_heat": 4.0}, {"branch": 1, "at": "q = (1/3, 0, 1/9)", "equivalent_wavevectors": 4, "frequency_cm-1": 41, "speed_km_per_s": 3.3, "lifetime_ps": 57, "percent_of_heat": 3.7}, {"branch": 3, "at": "q = (0, 1/7, 0)", "equivalent_wavevectors": 2, "frequency_cm-1": 45, "speed_km_per_s": 6.2, "lifetime_ps": 36, "percent_of_heat": 3.5}, {"branch": 2, "at": "q = (1/3, 1/7, 1/9)", "equivalent_wavevectors": 8, "frequency_cm-1": 51, "speed_km_per_s": 3.4, "lifetime_ps": 23, "percent_of_heat": 2.6}, {"branch": 1, "at": "q = (1/3, 1/7, 1/9)", "equivalent_wavevectors": 8, "frequency_cm-1": 46, "speed_km_per_s": 3.3, "lifetime_ps": 24, "percent_of_heat": 2.6}, {"branch": 3, "at": "q = (1/3, 0, 0)", "equivalent_wavevectors": 2, "frequency_cm-1": 56, "speed_km_per_s": 5.5, "lifetime_ps": 21, "percent_of_heat": 2.5}, {"branch": 1, "at": "q = (0, 1/7, 0)", "equivalent_wavevectors": 2, "frequency_cm-1": 25, "speed_km_per_s": 3.5, "lifetime_ps": 81, "percent_of_heat": 2.5}], "heat_capacity_weighted_anharmonic_linewidth_percent_of_frequency": 1.6, "cubic_forces_at_classical_thermal_displacements_percent_of_harmonic": 16, "four_phonon_percent_of_heat_carrying_phonons_scattering": 3, "tunnelling_percent_of_conductivity": 5}, "measured": ["Measured on Ca2GeO4 (cunyite, Pnma): thermal conductivity 0.03 W/(cm K) (298 K, Cr4+-doped laser crystal).", "Measured on Ca2GeO4 (cunyite, Pnma): thermal conductivity 3 W/(m K) (298 K, Cr4+-doped laser crystal)."], "structure": {"cell": {"a": 11.388, "b": 6.777, "c": 5.238}, "sites": [["Ca", "4a", 0, 0, 0], ["Ca", "4c", 0.2204, 0.25, 0.4923], ["Ge", "4c", 0.4039, 0.25, 0.9303], ["O", "4c", 0.0462, 0.25, 0.7125], ["O", "4c", 0.4072, 0.25, 0.2633], ["O", "8d", 0.1637, 0.5438, 0.2837]], "relaxed_in": "r²SCAN", "starting_structure": "a measured one from the Crystallography Open Database"}, "ground_state": {"method": "r²SCAN", "program": "dft", "energy_above_hull_meV_per_atom": 0, "magnetic_order": "none"}, "notes_on_the_results": {"notes": ["The conductivity would be 3% higher without four-phonon scattering, and unchanged in the relaxation-time approximation.", "Our own correction for the longest sound waves, which phono3py's mesh samples poorly, gives 16% of the conductivity.", "A separate calculation of its harmonic spectrum, by frozen waves, found no imaginary mode at its own wavevectors.", "The remaining notes are on the crystal's structure and ground state.", "Learned potentials relaxed some other structures of this formula and put them higher, and DFT didn't calculate them, so one may still be lower."]}, "run_times": {"this_property": ["Drawing of randomly displaced supercells: 2 s on 4 vCPUs (AMD EPYC).", "r²SCAN single point, 50 runs: from 10 s (84 atoms, 3 k-points) to 2.8 min (140 atoms, 6 k-points) on 16 vCPUs, summing to 28 min.", "r²SCAN single point, 4 runs (84 atoms, 2 k-points): 19 to 76 s each on 4 vCPUs (AMD EPYC), summing to 2.7 min.", "r²SCAN DFPT permittivity and Born charges with their ground state (28 atoms, 24 k-points, 96-point k-mesh for the field's response in a reduced basis): 3.6 min on 16 vCPUs (Intel Xeon).", "phono3py and FourPhonon, phonon Boltzmann transport with three-phonon scattering and randomly sampled four-phonon processes, after a fit of force constants to given forces (28 atoms, 189 three-phonon q-points): 5.5 min on 16 vCPUs (Intel Xeon).", "Together these used 10 vCPU-hours."]}}